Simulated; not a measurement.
{"formula": "BaPd3Ga", "space_group": "Cm", "property": "electric field gradients and quadrupole couplings", "method": {"name": "r²SCAN", "program": "our DFT code", "known_error": "In our tests on 74 crystals, 83 quadrupole couplings of various elements lay typically 10% from the measured ones, and within 25% four times in five, though small ones can be far off."}, "notes": ["The gradients are for atoms at rest. Vzz is the tensor's principal value of largest size. A coupling is the size of eQVzz/h, for the isotope's tabulated quadrupole moment Q (Stone, IAEA, INDC(NDS)-0833, 2021). A site's number counts its element's sites in the structure's order."], "caution": "Some of these results are doubtful; see the notes after them.", "values": {"sites": {"Ba1": {"Vzz_1e21_V_per_m2": 11.2, "asymmetry": 0.12, "isotope": "137Ba", "quadrupole_coupling_size_MHz": 64.1, "highest_NQR_line_MHz": 32.1}, "Ba2": {"Vzz_1e21_V_per_m2": 10.4, "asymmetry": 0.05, "isotope": "137Ba", "quadrupole_coupling_size_MHz": 59.4, "highest_NQR_line_MHz": 29.7}, "Pd1": {"Vzz_1e21_V_per_m2": -10.6, "asymmetry": 0.35, "isotope": "105Pd", "quadrupole_coupling_size_MHz": 169, "highest_NQR_line_MHz": 49.6}, "Pd2": {"Vzz_1e21_V_per_m2": 6.85, "asymmetry": 0.47, "isotope": "105Pd", "quadrupole_coupling_size_MHz": 109, "highest_NQR_line_MHz": 31.5}, "Pd3": {"Vzz_1e21_V_per_m2": 7.08, "asymmetry": 0.5, "isotope": "105Pd", "quadrupole_coupling_size_MHz": 113, "highest_NQR_line_MHz": 32.5}, "Pd4": {"Vzz_1e21_V_per_m2": 9.89, "asymmetry": 0.45, "isotope": "105Pd", "quadrupole_coupling_size_MHz": 158, "highest_NQR_line_MHz": 45.7}, "Ga1": {"Vzz_1e21_V_per_m2": -6.61, "asymmetry": 0.22, "Vzz_axis": "at 40° to its shortest bond (to Pd)", "isotope": "69Ga", "quadrupole_coupling_size_MHz": 27.3, "highest_NQR_line_MHz": 13.8}, "Ga2": {"Vzz_1e21_V_per_m2": 3.33, "asymmetry": 0.97, "Vzz_axis": "along b", "isotope": "69Ga", "quadrupole_coupling_size_MHz": 13.8, "highest_NQR_line_MHz": 7.88}}}, "structure": {"cell": {"a": 11.116, "b": 6.067, "c": 7.32, "beta": 123.63}, "sites": [["Ba", "2a", 0, 0, 0], ["Ba", "2a", 0.1248, 0, 0.5822], ["Pd", "2a", 0.4503, 0, 0.9728], ["Pd", "2a", 0.5481, 0, 0.4293], ["Pd", "4b", 0.3, 0.2357, 0.1194], ["Pd", "4b", 0.3791, 0.2209, 0.5636], ["Ga", "2a", 0.618, 0, 0.8312], ["Ga", "2a", 0.7114, 0, 0.2933]], "relaxed_in": "r²SCAN", "starting_structure": "a calculated one from the Alexandria database"}, "ground_state": {"method": "r²SCAN", "program": "our DFT code", "energy_above_hull_meV_per_atom": 95, "magnetic_order": "none"}, "notes_on_the_results": {"notes": ["By Löwdin's projections, Ga1's p orbital along the axis of Vzz holds 0.82 electrons, and the two across it 0.66 each on average; Ga2's p orbital along the axis of Vzz holds 0.67 electrons, and the two across it 0.75 each on average. These counts move charge from anions to cations, so they compare only between sites with like neighbours, and to about 0.03 electron. In our tests an imbalance of under 0.2 electron followed the gradient poorly.", "The gradient at Pd1, Pd2, Pd3 and Pd4 is what is left of large parts that cancel. In our repeats of gradients over 0.3 × 10²¹ V/m² that passed our other checks, our DFT code's and VASP's sizes differed by over a quarter at 3 of 36 sites of Pd and 12 of 55 of Pt.", "At Ba1, Ba2, Pd1, Pd2, Pd3 and Pd4, a coarser mesh of k-points may change the gradient by up to a quarter, or by 0.04 × 10²¹ V/m² where it is small.", "Where the asymmetry is near 1, Vzz's sign and axis say little."]}, "run_times": {"this_property": ["Our DFT code, r²SCAN single point with electric field gradients, 2 runs (10 atoms): 51 s (2,112 k-points) and 53 s (972 k-points) on 16 vCPUs (AMD EPYC).", "Our DFT code, r²SCAN single point (10 atoms, 420 k-points): 30 s on 16 vCPUs (AMD EPYC).", "Together these used 36 vCPU-minutes."]}}